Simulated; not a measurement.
{"formula": "SrAl(PO4)2", "space_group": "P-3m1", "property": "Bader charges", "method": {"name": "r²SCAN, with Bader's analysis of the density", "program": "our DFT code", "known_error": "In our tests on over 100 crystals, our DFT code's and VASP's mean charges of an element differed by 0.01 e in the median, and by about 0.3 e at most, in perchlorates, where our DFT code's match a calculation with all the electrons."}, "notes": ["Sites are numbered by element in the order of the structure's list, and are given only where an element's atoms differ by 0.05 e or more.", "A Bader charge is not an oxidation state: in a salt it's usually smaller, and in an alloy it also counts how the atoms share the space.", "Our own script averages the atoms' charges, and gives any maximum of the density on a bond between two like atoms of a non-metal or metalloid to those atoms.", "Electrons between the atoms, as in an electride, count as an atom's unless the density has a maximum there.", "The remaining notes are on the crystal's structure and ground state.", "r²SCAN can give a metal moments that are too large, or that the real one lacks, and can choose the wrong order."], "caution": "The crystal's structure or ground state is in some doubt; see the notes after the results.", "structure": {"cell": {"a": 5.052, "c": 6.795}, "sites": [["Sr", "1a", 0, 0, 0], ["Al", "1b", 0, 0, 0.5], ["P", "2d", "1/3", "2/3", 0.2614], ["O", "2d", "1/3", "2/3", 0.0359], ["O", "6i", 0.1677, 0.8323, 0.3314]], "relaxed_in": "r²SCAN", "starting_structure": "a calculated one from the Alexandria database"}, "values": {"mean_charges_e": {"Sr": 1.71, "Al": 2.64, "P": 3.92, "O": -1.52}, "charges_of_unlike_sites_e": {"O1": -1.43, "O2": -1.55}, "mean_basin_volumes_Å3": {"Sr": 16.8, "Al": 3.1, "P": 2.7, "O": 15.4}}, "ground_state": {"method": "r²SCAN", "program": "our DFT code", "energy_above_hull_meV_per_atom": 95, "magnetic_order": "ferromagnetic", "kind_of_order_is_decided_in_this_method": false}, "notes_on_the_results": {"notes": ["The remaining notes are on the crystal's structure and ground state.", "The magnetic order is undecided, since a rougher run with opposed spins, which are slight within the atomic spheres, ended near or below parallel spins and wasn't followed up.", "The ground state's Fermi level lies about 0.3 eV below a gap of about 6.4 eV, with 1 hole between them for every 12 atoms. The crystal's carriers and moments are those of holes in its anions' p bands. A functional without exact exchange spreads such holes too far, and so can a hybrid on the same symmetric structure. A real crystal would probably trap them, on single anions or in bonds between two, and not be a magnetic metal."]}, "run_times": {"this_property": ["Our DFT code, r²SCAN single point with Bader charges (12 atoms, 800 k-points, spin-polarised): 20 s on 16 vCPUs (AMD EPYC)."]}}